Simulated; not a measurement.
{"formula": "LaNi4Pt", "space_group": "Cmmm", "property": "phonon-limited electrical resistivity", "method": {"name": "An attempt at harmonic phonons and their coupling to each spin's electrons by linear response in PBEsol, without spin–orbit coupling", "program": "dft", "known_error": "It leaves out magnons and disorder of the spins, and in our tests it gave 0.24 to 0.79 times the measured resistivities of seven magnets that are ordered at 300 K, and Fe's current a polarisation of 21%, against 77% measured in a film (arXiv:2412.20531)."}, "notes": ["It's in PBEsol since we don't run r²SCAN's linear response on magnets.", "The remaining notes are on the crystal's structure and ground state.", "r²SCAN can give a metal moments that are too large, or that the real one lacks, and can choose the wrong order."], "values": {"resistivity_300K_microohm_cm": null}, "structure": {"cell": {"a": 4.904, "b": 9.097, "c": 4.004}, "sites": [["La", "2a", 0, 0, 0], ["Ni", "4f", 0.25, 0.25, 0.5], ["Ni", "4i", 0, 0.3163, 0], ["Pt", "2c", 0.5, 0, 0.5]], "relaxed_in": "r²SCAN", "starting_structure": "a calculated one from the Materials Project"}, "ground_state": {"method": "r²SCAN", "program": "dft", "energy_above_hull_meV_per_atom": 0, "magnetic_order": "ferromagnetic"}, "notes_on_the_results": {"notes": ["No value is given. PBEsol loses its moments, so the response would be of another state than the ground state's. Either state may be the real one."]}, "run_times": {"this_property": ["PBEsol single point, 2 runs (6 atoms, spin-polarised): 8 s (120 k-points) and 52 s (960 k-points) on 4 vCPUs (Intel Xeon).", "PBEsol relaxation (6 atoms, 420 k-points, spin-polarised, 6 steps): 40 s on 4 vCPUs (Intel Xeon).", "Together these used 6.7 vCPU-minutes."]}}